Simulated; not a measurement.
{"fragment": "CH3CH2OH", "formula": "C2H6O", "covered_by": "(MeCp)*, 3 in the cell, or 1.9 a nm²", "abbreviations": {"MeCp": "methylcyclopentadienyl, C6H7"}, "face": "Ir(111)", "about": "Part of a network of reactions for the thermal atomic layer deposition of Ir on itself. The slab was cut from the crystal at rev-vdW-DF2's lattice (a = 3.859 Å), and is 11.1 Å thick, with its lowest 67% of atoms held. In rev-vdW-DF2's tests of this slab with Cl, CO and an adatom, a finer k-mesh than the energies' moved an energy of adsorption by up to 0.02 eV (1.0%), a wider cell (where the site was the same) by 0.05 eV (2.3%), and more held layers by 0.06 eV (2.9%), where the percentages are of those energies' mean size.", "method": "Plane-wave PAW DFT in our DFT code. rev-vdW-DF2 made the structures and vibrations, from starts that learned potentials proposed, and r²SCAN+rVV10, optB88-vdW and RPBE are single points on those structures. optB88-vdW is close kin to rev-vdW-DF2, so their agreement shows little. RPBE has no dispersion, so it binds large fragments too weakly, to the slab and to each other. A star marks what is adsorbed. Energies are electronic, with no zero-point energy unless they say so. PET-MAD ran with D3 dispersion. The slab is Ir150, with its lowest 100 atoms held, in a cell of 1.61 nm² by 27.5 Å, with a dipole correction. Its k-mesh is 2×2 shifted for structures and 3×3 shifted for energies, which are extrapolated from a Gaussian smearing of 0.2 eV. Each energy had a search for lower electronic states. rev-vdW-DF2's also tested for a magnet, and the other methods have spin only where it found one. In a bond or a structure the slab's atoms are marked (s) and the layer's (l), and z is from the slab's highest atom under the layer alone. Atoms count as bonded within 1.22 times the sum of their covalent radii plus 0.1 Å, and hollows of different stacking aren't told apart. Wavenumbers are with the slab held still, so by the reduced mass the stretch of a bond to one of its atoms is too low, by up to about half where that atom is much the lighter. The layer is held still too, so the stretch of a heavy atom's bond to one of its light atoms can be several times too low. The layer's copies are spectators, and whatever the equation names is added to them. Every structure has that same count, which stay whole on the slab but are arranged anew, and its energy is taken against the layer alone, as its own search arranged it, which needn't be the lowest way. What is added can squeeze the spectators into the rest of a small cell, which can cost more than on a wide face at this coverage. Only a metal atom that is added, bare or in a complex, may bond to spectators, and not if one of its ligands is their like. Any other bond to one counts as another species, and so as another step. Whether such a layer would form, or last at a process's temperature, isn't tested here.", "the_layer_alone_in_rev-vdW-DF2": {"copies_by_their_bonds": {"C to 1 Ir (×5)": 3}}, "known_errors": ["Against 9 binding energies of H, O and small molecules on Ru, Rh and Ir, derived from measurements, the mean absolute error was 0.33 eV (29% of the mean size) in rev-vdW-DF2, 0.49 (43%) in r²SCAN+rVV10, 0.33 (29%) in optB88-vdW and 0.29 (25%) in RPBE. In rev-vdW-DF2, all of them were too strong. RPBE's error is mostly that of NH₃ and two alkanes, which it binds too weakly or not at all. In rev-vdW-DF2, 7 differences between them of over 0.2 eV (0.61 on average) were 25% off, and 100% had the right sign. So rev-vdW-DF2 missed our pass mark (0.2 eV and 25%, with differences under 50% off and 85% right in sign). Trends between faces are barely tested. No measured case had a halogen, a precursor or a large ligand, or was on Mo or a compound.", "That check is of clean faces. Among spectators only two values were checked, water's binding among O on Ru and CO's barrier to burning among O on Rh (with 0.44 of a layer, against the measured 0.5), and the mean absolute error was 0.18 eV (20% of the mean size) in rev-vdW-DF2, 0.33 (37%) in r²SCAN+rVV10, 0.18 (21%) in optB88-vdW and 0.27 (30%) in RPBE. These are too few for a pass.", "A lower arrangement may exist. A fragment that is no step's reactant has seldom had such a start.", "Of 161 random states and tops on covered faces, a search twice as long from another seed found one lower by over 0.1 eV for 29 (18%), by 1.12 eV at most, and only a higher one for 25. It found one for 1 of the 2 that had none.", "In 14 random cases with no spin in the narrower cells, VASP's r²SCAN+rVV10 gave the saddles' heights over their two ends within 0.008 eV of this program's on average (1.0% of their mean size), and 0.04 eV at worst."], "search": "The learned potential PET-MAD relaxed 73 starts, and then 32 changes to the lowest. Another learned potential relaxed the lowest again. DFT relaxed 4 of the proposed structures.", "reaction": "CH3CH2OH(g) → CH3CH2OH*", "its_energy_eV": {"covered": {"rev-vdW-DF2": -0.62, "r²SCAN+rVV10": -0.8, "optB88-vdW": -0.73, "signs": "differ, but only by RPBE's"}, "clean": {"rev-vdW-DF2": -0.79, "r²SCAN+rVV10": -1.0, "optB88-vdW": -0.83, "RPBE": 0.04}}, "rise_from_the_clean_face_eV": {"rev-vdW-DF2": 0.16, "r²SCAN+rVV10": 0.2, "optB88-vdW": 0.1, "signs": "agree"}, "in_rev-vdW-DF2": {"bonded": "no bond to the slab", "bonded_on_the_clean_face": "O to 1 Ir", "bonds_to_the_slab_Å": "none, and the nearest contact is 2.40 Å", "own_bonds_Å": {"C1–H2": 1.1, "C1–H3": 1.1, "C1–H4": 1.1, "C1–C5": 1.51, "C5–H6": 1.1, "C5–H7": 1.11, "C5–O8": 1.45, "O8–H9": 0.99}, "bader_charge_e": 0.02, "bader_charges_e": {"C1": 0.02, "H2": -0.01, "H3": 0.02, "H4": 0.0, "C5": 0.45, "H6": -0.0, "H7": 0.02, "O8": -1.03, "H9": 0.55}, "work_function_eV": {"the_layer_alone": 4.01, "with_it": 3.74}, "wavenumbers_cm-1": "55 66 77 107 136 191 275 402 566 782 845 998 1036 1123 1207 1247 1343 1376 1418 1426 1440 2831 2893 2937 2979 3010 3417", "to_the_nearest_spectators_Å": ["H7–H(l) 2.66", "H2–H(l) 2.72", "H3–H(l) 2.88"], "structure_Å": "C1 0.00 0.00 3.39; H2 -0.85 0.31 4.01; H3 0.02 0.62 2.47; H4 0.93 0.18 3.95; C5 -0.13 -1.46 3.02; H6 -0.17 -2.10 3.91; H7 -1.05 -1.63 2.41; O8 1.03 -1.84 2.24; H9 1.01 -2.82 2.08; H(l) -3.28 -3.03 2.77; H(l) -2.43 1.83 2.39; H(l) 1.88 2.79 2.77"}, "notes": ["Some of the clean face's values are from a cell of another width.", "CH3CH2OH* is bound differently on the clean face (O to 1 Ir), so the two faces' values are of unlike states."], "run_times": ["a search for a fragment's layers with the learned potential PET-MAD (241 atoms): 2,875 s on 16 vCPUs (AMD EPYC).", "anneals by molecular dynamics, and relaxations with a learned potential, and not DFT (189 atoms): 151 s on one shared H100.", "relaxations with a learned potential, and not DFT, 2 runs (189 to 198 atoms): 2 to 3 s each on one shared H100.", "rev-vdW-DF2 relaxation of a slab in our DFT code, 8 runs (189 to 198 atoms): 233 to 1,336 s each on 16 vCPUs (AMD EPYC, Intel Xeon).", "a run of our DFT code that needed more memory, 3 runs (189 to 198 atoms): 253 to 555 s each on 16 vCPUs (AMD EPYC, Intel Xeon).", "rev-vdW-DF2 single point on a slab in our DFT code, with a search for lower electronic states, 3 runs (189 to 198 atoms): 829 to 916 s each on 32 vCPUs (AMD EPYC).", "a search for a fragment's poses with the learned potential PET-MAD (159 atoms): 1,469 s on 16 vCPUs (Intel Xeon).", "a search for a fragment's poses among spectators with the learned potential PET-MAD (198 atoms): 877 s on 16 vCPUs (AMD EPYC).", "r²SCAN+rVV10 single point on a slab in our DFT code, with a search for lower electronic states, 2 runs (189 to 198 atoms): 792 to 1,231 s each on 16 vCPUs (AMD EPYC, Intel Xeon).", "optB88-vdW single point on a slab in our DFT code, with a search for lower electronic states, 2 runs (189 to 198 atoms): 238 to 378 s each on 16 vCPUs (AMD EPYC, Intel Xeon).", "RPBE single point on a slab in our DFT code, with a search for lower electronic states, 2 runs (189 to 198 atoms): 237 to 256 s each on 16 vCPUs (AMD EPYC).", "rev-vdW-DF2 single point on a slab in our DFT code, with a search for lower electronic states (189 atoms): 169 s on 16 vCPUs (AMD EPYC).", "rev-vdW-DF2 force constants of an adsorbate by finite differences in our DFT code, 2 runs (198 atoms): 1,082 to 1,626 s each on 16 vCPUs (AMD EPYC)."]}